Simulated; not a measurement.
{"formula": "Ni3As", "space_group": "Cmcm", "property": "relaxed structure and formation energy", "method": {"name": "r²SCAN", "program": "dft", "known_error": "On magnetic metals in our tests, it missed measured formation enthalpies by 0.08 eV per atom and volumes by 2% on average. Its competing phases and elements may have used any of our builds. Put on one zero, their energies agreed within 0.13 meV per atom in nine of ten, but about one magnetic run in fifty ended in another state."}, "notes": ["A learned potential took the relaxation's first steps, and DFT finished it. No distortion of lower symmetry was looked for, except any that an order of spins or orbitals brings, so the crystal may be unstable against one.", "The hull is built from a list of measured and predicted phases of these elements, in the same method. Most of those were relaxed by a learned potential and then loosely by DFT, which in a few left the potential's cell as it was.", "In our tests the cohesive energies of 22 transition metals missed by 0.4 eV per atom on average, and a compound carries its elements' errors in proportion.", "The states at the Fermi level are averaged over about 0.1 eV.", "A label such as Ni1 counts that element's sites, in the structure's order.", "The formation energy is relative to ferromagnetic fcc Ni and black As (not its usual form)."], "caution": "Some of these results are doubtful; see the notes after them.", "values": {"formation_energy_eV_per_atom": -0.151, "energy_above_hull_meV_per_atom": 40, "cohesive_energy_eV_per_atom": 4.36, "band_gap_eV": 0.0, "states_at_fermi_level_per_eV_per_atom": 0.7, "unenhanced_sommerfeld_coefficient_mJ_per_K2_per_mol_of_atoms": 1.65, "density_g_per_cm3": 8.8, "volume_Å3_per_atom": 11.84, "magnetic_order": "ferromagnetic", "kind_of_order_is_decided_in_this_method": false, "net_moment_μB_per_formula_unit": 0.24, "dimensions_of_bonding": 3, "is_polar": false, "nearest_neighbours_Å": {"Ni–As": 2.28}, "neighbours": {"Ni1": "2 As at 2.34 Å and 10 Ni at 2.48 to 2.66 Å", "Ni2": "2 As at 2.33 Å and 10 Ni at 2.50 to 2.63 Å", "Ni3": "5 As (1 at 2.28 and 4 at 2.55 Å) and 4 Ni (2 at 2.63 and 2 at 2.66 Å)", "As": "9 Ni at 2.28 to 2.55 Å"}, "lowest_mixture_of_other_formulas": [{"formula": "Ni12As5", "space_group": "I4/m", "share_of_atoms": 0.85, "formation_energy_eV_per_atom": -0.224, "structure_is_by_analogy": true}, {"formula": "Ni", "share_of_atoms": 0.15}], "energy_above_that_mixture_meV_per_atom": 40}, "structure": {"cell": {"a": 3.542, "b": 15.044, "c": 3.555}, "sites": [["Ni", "4c", 0, 0.0576, 0.25], ["Ni", "4c", 0, 0.4403, 0.25], ["Ni", "4c", 0, 0.8111, 0.25], ["As", "4c", 0, 0.6595, 0.25]], "relaxed_in": "r²SCAN", "before_relaxation": {"source": "a guess, made by putting other elements into another crystal's structure, and relaxing or resizing it with learned potentials", "space_group": "Cmcm", "cell": {"a": 3.497, "b": 15.234, "c": 3.557}, "sites": [["Ni", "4c", 0, 0.0578, 0.25], ["Ni", "4c", 0, 0.4403, 0.25], ["Ni", "4c", 0, 0.8078, 0.25], ["As", "4c", 0, 0.6585, 0.25]]}}, "notes_on_the_results": {"notes": ["Through their 2 As, Ni1 and Ni2 each share edges with 2 Ni, and corners with 12 Ni (Ni–As–Ni 65 to 131°). Through its 5 As, Ni3 shares edges with 12 Ni, and corners with 16 Ni (Ni–As–Ni 130 to 160°).", "Another structure of this formula, one built by analogy with a form of Ni₃P, in space group I-4, lies 8 meV per atom below the crystal. That structure has a formation energy of −0.159 eV per atom and 11.7 Å³ per atom, and is listed with 16 atoms in its primitive cell. On its own mesh of k-points, that structure's gap is zero in r²SCAN.", "The relaxed crystal is itself among the listed phases, one built by analogy with a form of Mn₃As.", "The magnetic order is undecided, since the lowest states are too close to rank with confidence. DFT often gives a metal weak moments that the real one lacks, so this one's may not be real."]}, "run_times": {"relaxation_and_ground_state": ["The learned potential PET-OMat, first guess at the structure, which DFT may not use (8 atoms): 8 s on 4 vCPUs (Intel Xeon).", "r²SCAN single point, 7 runs (8 atoms): from 16 s (360 k-points, light settings) to 46 s (360 k-points, spin-polarised, light settings) on 4 vCPUs (Intel Xeon), summing to 3.7 min.", "r²SCAN single point, 9 runs (spin-polarised): from 10 s (8 atoms, 1,050 k-points) to 35 s (16 atoms, 192 k-points, light settings) on 16 vCPUs, summing to 3.0 min.", "r²SCAN relaxation, 3 runs (8 atoms): from 11 s (1,050 k-points, 4 steps) to 14 s (432 k-points, spin-polarised, 5 steps) on 16 vCPUs (AMD EPYC), summing to 38 s.", "r²SCAN single point with band energies (8 atoms, 1,050 k-points, bands at 400 k-points, spin-polarised): 29 s on 16 vCPUs (Intel Xeon).", "Together these used 81 vCPU-minutes."]}}